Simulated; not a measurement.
{"formula": "Cu2CdSnTe2S2", "space_group": "Fmm2", "property": "point defect", "of": {"defect": "interstitial H"}, "method": {"name": "r²SCAN+rVV10 supercell at one k-point, searched from several starting structures in PBEsol, corrected for its size, and set against HSE06's band edges", "program": "VASP 6.6.1, with our DFT code for the band edges and the permittivity, and pydefect 0.10.1 for the correction", "known_error": "Hydrogen's levels were 0.07 eV from measured ones on average in eight semiconductors; formation energies were 0.5 eV off for Schottky and Frenkel pairs, nearly all in halides, and a like calculation of neutral oxygen vacancies was 0.8 eV off; those tests had no host whose gap r²SCAN closes."}, "notes": ["Charges from +1 to −1 were calculated, in a supercell of 48 atoms whose images lie 11.0 Å apart. There, at one mean-value k-point, away from Γ, VASP relaxed twelve defect structures with PBEsol, and then, with r²SCAN+rVV10, the best at each charge that the defect held. A relaxation stops, often at its first step in the second functional, once it is predicted to gain under 4 meV more in the first or 8 meV in the second, and that gain is counted. One that runs out of steps may have up to 50 meV left. The size correction (after Kumagai and Oba) uses a static permittivity of 12.0 to 13.9 by axis, from our DFT code's perturbation theory with r²SCAN. That functional gives this crystal a direct gap of only 0.06 eV, so the permittivity is a rough one, from a coarse k-mesh that avoids the points of high symmetry.", "H₂ is taken as no richer than at 1000 K and 1 bar, and all else is at 0 K. Steam and hydrogen's other gaseous compounds are counted only as solids at 0 K, so in a crystal that hydrogen reduces easily the true formation energy is higher.", "Only its likeliest places were calculated, so a lower one may have been missed. Only the nearest neighbours are listed, so longer bonds may be left out.", "The remaining notes are on the crystal's structure and ground state.", "r²SCAN+rVV10 puts Cu's and Ag's filled d levels too high, so such a compound's gap is typically 0.6 to 1.1 eV too narrow, and can close."], "caution": "Some of these results are doubtful; see the notes after them.", "values": {"host_band_gap_eV": 0.56, "stable_charges": [1, 0], "further_charges_may_be_stable": true, "transition_levels": [{"charges": "+1/0", "above_valence_band_eV": null, "below_conduction_band_eV": null}], "formation_energy_with_fermi_level_at_valence_band_top_eV": {"+1": 1.01, "0": null, "-1": 2.25}, "formation_energy_with_fermi_level_in_mid_gap_eV": 1.29, "growth_for_these_energies": {"favours_the_defect": "most", "chemical_potentials_from_elements_at_0_K_eV": {"H": -0.71}, "in_equilibrium_with": ["H₂ gas at 1000 K and 1 bar"]}}, "structure": {"cell": {"a": 8.31, "b": 8.333, "c": 11.581}, "sites": [["Cu", "8b", 0.25, 0.25, 0], ["Cd", "4a", 0, 0, 0.2059], ["Sn", "4a", 0, 0, 0.7189], ["Te", "8c", 0, 0.247, 0.3694], ["S", "8d", 0.2372, 0, 0.5879]], "relaxed_in": "r²SCAN+rVV10", "starting_structure": "a calculated one from the Open Quantum Materials Database"}, "ground_state": {"method": "r²SCAN+rVV10", "program": "our DFT code", "energy_above_hull_meV_per_atom": 58, "magnetic_order": "none"}, "notes_on_the_results": {"notes": ["Aligned by the mean electrostatic potential, HSE06's valence-band top lies 0.43 eV below r²SCAN+rVV10's, and its conduction-band bottom 0.09 eV above r²SCAN+rVV10's, whose gap is 0.04 eV with the supercell's settings. Since its bands meet or nearly do, r²SCAN+rVV10's edges needn't be the same states as HSE06's, so whatever rests on them is rough. Spin–orbit coupling is left out, and may narrow that gap by up to a few tenths of an eV. Unless it is said below, a deep level stays put while those edges move, so its depth changes by that edge's shift.", "The level (+1/0) isn't settled: at a charge of 0, not every starting structure settled in the search for a distortion that traps its electron. It isn't known whether the defect can turn negative.", "At a charge of +1, it has 1 S at 1.38 Å, and one Cu atom has moved 0.8 Å away from it.", "At a charge of −1 it or the atoms near it can rearrange, but the best such structure that was found misses being stable by 0.13 eV where it comes nearest: it has 1 Sn at 1.87 Å and 1 Cu at 1.91 Å.", "These further numbers aren't settled. By r²SCAN+rVV10's own states, at +1, 0 and −1, (+1/0) lies 0.12 eV inside the conduction band.", "These numbers aren't settled, and are only for information. With the Fermi level at the valence-band top, the formation energy came out at 1.56 eV or less at a charge of 0. A bound isn't a run's energy, but that of the next charge with a weakly bound carrier added."]}, "run_times": {"this_property": ["Our DFT code, r²SCAN single point, 2 runs (8 atoms): 5 s (4×4×4 k-mesh) and 51 s (432 k-points) on 4 vCPUs.", "Our DFT code, r²SCAN single point with band energies, 4 runs (8 atoms): from 8 s (5×5×5 k-mesh, bands at 4 k-points) to 50 s (245 k-points, bands at 183 k-points) on 4 vCPUs, summing to 96 s.", "Our DFT code, HSE06 single point with band energies, 2 runs (8 atoms, 75 k-points): 56 s (bands at 4 k-points) and 86 s (bands at 2 k-points) on 16 vCPUs.", "Our DFT code, HSE06 single point (8 atoms, 75 k-points): 65 s on 16 vCPUs (Intel Xeon).", "Our DFT code, r²SCAN DFPT permittivity and Born charges with their ground state (8 atoms, 45 k-points): 9.7 min on 4 vCPUs (Intel Xeon Platinum 8488C).", "Our DFT code, r²SCAN DFPT Γ-point phonons with their ground state (8 atoms, 45 k-points): 7.8 min on 16 vCPUs (AMD EPYC).", "pydefect, finite-size charge corrections, 13 runs: 2 to 3 s each on 4 vCPUs (Intel Xeon), summing to 27 s.", "Its runs, timed or not, include those on the perfect crystal, and any on an element, but not those behind its hull of competing phases."]}}